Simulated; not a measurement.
{"formula": "Zr2Fe3Al", "space_group": "R-3m", "property": "altermagnetism and spin splitting", "method": {"name": "r²SCAN", "program": "dft", "known_error": "Its classing of a given order agreed with a second analysis for all 137 antiferromagnets in our tests, so it is as sure as the calculated order and structure."}, "notes": ["The remaining notes are on the crystal's structure and ground state.", "r²SCAN puts the magnetic metals Cr, Fe and Co too low in energy beside many of their compounds, so one that has been made can seem unstable, most of all where that element is among its competing phases.", "r²SCAN can give a metal moments that are too large, or that the real one lacks, and can choose the wrong order."], "caution": "The crystal's structure or ground state is in some doubt; see the notes after the results.", "structure": {"cell": {"a": 5.037, "c": 12.55}, "sites": [["Zr", "6c", 0, 0, 0.378], ["Fe", "9d", 0.5, 0, 0.5], ["Al", "3a", 0, 0, 0]], "relaxed_in": "r²SCAN", "starting_structure": "a calculated one from the Alexandria database"}, "values": {"is_altermagnet": false, "largest_spin_moment_within_a_sphere_μB": 2.42}, "ground_state": {"method": "r²SCAN", "program": "dft", "energy_above_hull_meV_per_atom": 15, "magnetic_order": "antiferromagnetic"}, "notes_on_the_results": {"notes": ["In the calculated order, spins are parallel out to 4.36 Å, and opposed in all of the Fe–Fe pairs at 4.43 Å and in none at 5.04 Å. The real crystal's pattern can be another.", "It isn't an altermagnet, since a translation takes one spin's atoms to the other's, which makes the two spins' bands the same at every k-point. None of the orders that were searched is one.", "The remaining notes are on the crystal's structure and ground state.", "The crystal lies 15 meV per atom above another structure of this formula, one from the Materials Project in space group P6_3/mmc."]}}